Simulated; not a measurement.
{"step": "OH* → H* + O*", "covered_by": "O*, 10 in the cell, or 9.1 a nm²", "face": "Ir(211)", "about": "Part of a network of reactions for the thermal atomic layer deposition of Ir on itself. The slab was cut from the crystal at rev-vdW-DF2's lattice (a = 3.859 Å), and is 8.5 Å thick, with its lowest 50% of atoms held. It has (111) terraces three atoms wide, between (100) steps. In rev-vdW-DF2's tests of this slab with Cl, CO and an adatom, a finer k-mesh than the energies' moved an energy of adsorption by up to 0.008 eV (0.4%), a wider cell (where the site was the same) by 0.009 eV (0.5%), and more held layers by 0.02 eV (1.2%), where the percentages are of those energies' mean size.", "method": "Plane-wave PAW DFT in our DFT code. rev-vdW-DF2 made the structures and vibrations, from starts that learned potentials proposed, and r²SCAN+rVV10, optB88-vdW and RPBE are single points on those structures. optB88-vdW is close kin to rev-vdW-DF2, so their agreement shows little. RPBE has no dispersion, so it binds large fragments too weakly, to the slab and to each other. A star marks what is adsorbed. Energies are electronic, with no zero-point energy unless they say so. PET-MAD ran with D3 dispersion. The slab is Ir72, with its lowest 36 atoms held, in a cell of 1.09 nm² by 25 Å, with a dipole correction. Its k-mesh is 2×2 shifted for structures and 3×3 shifted for energies, which are extrapolated from a Gaussian smearing of 0.2 eV. Each energy had a search for lower electronic states. rev-vdW-DF2's also tested for a magnet, and the other methods have spin only where it found one. In a bond or a structure the slab's atoms are marked (s) and the layer's (l), and z is from the slab's highest atom under the layer alone. Atoms count as bonded within 1.22 times the sum of their covalent radii plus 0.1 Å, and hollows of different stacking aren't told apart. Wavenumbers are with the slab held still, so by the reduced mass the stretch of a bond to one of its atoms is too low, by up to about half where that atom is much the lighter. The layer is held still too, so the stretch of a heavy atom's bond to one of its light atoms can be several times too low. The layer's copies are spectators, and whatever the equation names is added to them. Every structure has that same count, which stay whole on the slab but are arranged anew, and its energy is taken against the layer alone, as its own search arranged it, which needn't be the lowest way. What is added can squeeze the spectators into the rest of a small cell, which can cost more than on a wide face at this coverage. Only a metal atom that is added, bare or in a complex, may bond to spectators, and not if one of its ligands is their like. Any other bond to one counts as another species, and so as another step. Whether such a layer would form, or last at a process's temperature, isn't tested here. Each reactant and product is at its lowest found, in a cell of its own with the whole layer.", "the_layer_alone_in_rev-vdW-DF2": {"copies_by_their_bonds": {"O to 2 Ir": 6, "O to 3 Ir": 4}}, "search": "The learned potential PET-MAD began 18 scans and 40 guesses with the bonds half made, tried tops in 64 further arrangements of the spectators, and refined the lowest. DFT tried 3 of its lowest paths, and a lower one may exist. Moves between sites, of the spectators too, are taken to be faster than the step.", "known_errors": ["Against 15 barriers of small molecules on Ru, Rh, Ir and NiAl, derived from measurements (three are those of functionals that match molecular beams, one of them RPBE), the mean absolute error was 0.41 eV (46% of the mean size) in rev-vdW-DF2, 0.50 (55%) in r²SCAN+rVV10, 0.35 (39%) in optB88-vdW and 0.16 (18%) in RPBE. On average rev-vdW-DF2 put the 7 from the gas 0.56 eV (77%) too low, the 5 splittings on the surface 0.29 eV (31%) too low and the 3 recombinations 0.28 eV (22%) too high. In rev-vdW-DF2, 29 differences between them of over 0.2 eV (0.87 on average) were 58% off, and 86% had the right sign. So rev-vdW-DF2 missed our pass mark (0.2 eV and 25%, with differences under 50% off and 85% right in sign). RPBE met it. Trends between faces are barely tested. No measured case had a halogen, a precursor or a large ligand, or was on Mo or a silicide.", "That check is of clean faces. Among spectators only two values were checked, water's binding among O on Ru and CO's barrier to burning among O on Rh (with 0.44 of a layer, against the measured 0.5), and the mean absolute error was 0.18 eV (20% of the mean size) in rev-vdW-DF2, 0.33 (37%) in r²SCAN+rVV10, 0.18 (21%) in optB88-vdW and 0.27 (30%) in RPBE. These are too few for a pass.", "A lower arrangement may exist. A fragment that is no step's reactant has seldom had such a start.", "Of 161 random states and tops on covered faces, a search twice as long from another seed found one lower by over 0.1 eV for 29 (18%), by 1.12 eV at most, and only a higher one for 25. It found one for 1 of the 2 that had none.", "In 14 random cases with no spin in the narrower cells, VASP's r²SCAN+rVV10 gave the saddles' heights over their two ends within 0.008 eV of this program's on average (1.0% of their mean size), and 0.04 eV at worst."], "outcome": "The top is a saddle that was converged on DFT's forces, with a negative curvature along its mode. DFT relaxations from its two sides gave the structures before and after it. Those could stop at 0.05 eV/Å, so either may be a shelf and no true minimum.", "top_above_the_reactants_eV": {"covered": {"rev-vdW-DF2": 1.28, "r²SCAN+rVV10": 1.41, "optB88-vdW": 1.35, "RPBE": 1.39, "range": "0.13 eV, 10% of their mean size (0.13 eV without RPBE)"}, "clean": {"rev-vdW-DF2": 0.95, "r²SCAN+rVV10": 0.99, "optB88-vdW": 1.01, "RPBE": 1.06}}, "top_above_the_products_eV": {"covered": {"rev-vdW-DF2": 0.6, "r²SCAN+rVV10": 0.75, "optB88-vdW": 0.62, "RPBE": 0.61, "range": "0.15 eV, 23% of their mean size (0.15 eV without RPBE)"}, "clean": {"rev-vdW-DF2": 1.23, "r²SCAN+rVV10": 1.3, "optB88-vdW": 1.27, "RPBE": 1.34}}, "reaction_energy_eV": {"covered": {"rev-vdW-DF2": 0.68, "r²SCAN+rVV10": 0.66, "optB88-vdW": 0.74, "RPBE": 0.78, "range": "0.12 eV, 17% of their mean size (0.08 eV without RPBE)", "signs": "agree"}, "clean": {"rev-vdW-DF2": -0.29, "r²SCAN+rVV10": -0.32, "optB88-vdW": -0.26, "RPBE": -0.27}}, "rise_of_the_top_from_the_clean_face_eV": {"r²SCAN+rVV10": 1.17, "optB88-vdW": 1.17, "RPBE": 1.32, "signs": "agree"}, "rates": {"about": "By transition-state theory, at kT/h over the highest in free energy of the top and the two sides, with no tunnelling, diffusion or count of equivalent paths. Where two fragments meet, a constant is per site, and is to be multiplied by both coverages. The adsorbate's atoms vibrate harmonically on a rigid slab, with imaginary modes and those under 50 cm⁻¹ raised to that, which understates the entropy of what is loosely bound. They leave out the layer's own vibrations and the entropy of its arrangements.", "°C": [200, 300, 400], "forward": {"rev-vdW-DF2_zero_point_change_to_the_top_eV": -0.2, "rev-vdW-DF2_prefactor_over_the_top_at_300_°C_per_s": "5.8e+12", "log10_rate_constant_per_s": {"rev-vdW-DF2": [1.2, 3.2, 4.7], "r²SCAN+rVV10": [-0.2, 2.1, 3.8], "optB88-vdW": [0.4, 2.6, 4.1], "RPBE": [0.0, 2.3, 3.9], "range": [1.4, 1.1, 0.9], "range_without_RPBE": [1.4, 1.1, 0.9]}}, "backward": {"rev-vdW-DF2_zero_point_change_to_the_top_eV": -0.1, "rev-vdW-DF2_prefactor_over_the_top_at_300_°C_per_s": "7.3e+12", "log10_rate_constant_per_s": {"rev-vdW-DF2": [7.4, 8.5, 9.2], "r²SCAN+rVV10": [5.9, 7.2, 8.1], "optB88-vdW": [7.2, 8.3, 9.0], "RPBE": [7.4, 8.4, 9.1], "range": [1.5, 1.3, 1.1], "range_without_RPBE": [1.5, 1.3, 1.1]}}}, "in_rev-vdW-DF2": {"apart": {"OH*": "O to 2 Ir", "H*": "H to 2 Ir", "O*": "O to 2 Ir"}, "along_the_path": {"before": {"eV_against_the_top_on_the_structures_mesh": -1.23, "parting_O1–H2_Å": 0.98, "bonded": "O to 2 Ir"}, "top": {"eV_against_the_top_on_the_structures_mesh": 0.0, "parting_O1–H2_Å": 1.48, "bonded": "O to 2 Ir; H to 1 Ir"}, "after": {"eV_against_the_top_on_the_structures_mesh": -0.58, "parting_O1–H2_Å": 2.42, "bonded": "O to 2 Ir; H to 2 Ir"}}, "at_the_top": {"bonds_to_the_slab_Å": {"O1–Ir(s)": [1.97, 2.03], "H2–Ir(s)": [1.78]}, "bader_charge_e": -0.53, "bader_charges_e": {"O1": -0.74, "H2": 0.21}, "work_function_eV": {"the_layer_alone": 6.91, "with_it": 6.92}, "wavenumbers_cm-1": "1081i 285 451 539 676 1025", "to_the_nearest_spectators_Å": ["O1–O(l) 2.78", "O1–O(l) 2.80", "H2–O(l) 3.19"], "structure_Å": "O1 0.00 0.00 1.01; H2 1.05 0.46 0.08; Ir(s) -1.65 0.25 -0.04; Ir(s) 0.47 -1.67 -0.03; Ir(s) 1.81 0.11 -1.49; O(l) 1.86 -2.05 1.23; O(l) -2.48 1.23 1.37; O(l) 1.31 3.59 0.65"}}, "run_times": ["a search for a fragment's layers with the learned potential PET-MAD (94 atoms): 4,144 s on 16 vCPUs (AMD EPYC).", "anneals by molecular dynamics, and relaxations with a learned potential, and not DFT (82 atoms): 104 s on one shared H100.", "relaxations with a learned potential, and not DFT (82 atoms): 1 s on one shared H100.", "rev-vdW-DF2 relaxation of a slab in our DFT code, 5 runs (82 atoms): 72 to 147 s each on 16 vCPUs (AMD EPYC, Intel Xeon).", "rev-vdW-DF2 single point on a slab in our DFT code, with a search for lower electronic states, 3 runs (82 to 84 atoms): 83 to 1,634 s each on 16 vCPUs (AMD EPYC, Intel Xeon).", "a search for a fragment's poses with the learned potential PET-MAD (74 atoms): 89 s on 16 vCPUs (AMD EPYC).", "a search for a step's saddles with the learned potential PET-MAD, 2 runs (74 to 84 atoms): 719 to 1,158 s each on 16 vCPUs (AMD EPYC, Intel Xeon).", "a search for a fragment's poses among spectators with the learned potential PET-MAD (84 atoms): 283 s on 16 vCPUs (AMD EPYC).", "rev-vdW-DF2 search for a saddle and its ends in our DFT code, with the learned potential PET-MAD choosing the steps (84 atoms): 976 s on 16 vCPUs (AMD EPYC).", "r²SCAN+rVV10 single point on a slab in our DFT code, with a search for lower electronic states, 2 runs (82 to 84 atoms): 148 to 560 s each on 16 vCPUs (AMD EPYC, Intel Xeon).", "optB88-vdW single point on a slab in our DFT code, with a search for lower electronic states, 2 runs (82 to 84 atoms): 52 to 160 s each on 16 vCPUs (AMD EPYC, Intel Xeon).", "RPBE single point on a slab in our DFT code, with a search for lower electronic states, 2 runs (82 to 84 atoms): 38 to 54 s each on 16 vCPUs (AMD EPYC).", "rev-vdW-DF2 force constants of an adsorbate by finite differences in our DFT code (84 atoms): 638 s on 16 vCPUs (Intel Xeon)."]}